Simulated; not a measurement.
{"title": "The residual resistivity of Ru (hcp) with N between the sites, 12.0 for each 100 of all its sites", "composition, at.%": {"Ru": 89.3, "N": 10.7}, "the perfect crystal": "Ru (hcp), P6_3/mmc (194)", "series": ["The residual resistivity of Ru (hcp) with N between the sites", "The residual resistivity of Ru (hcp) with defects, about 12 for each 100 of all the crystal's sites", "The residual resistivity of conductors with N between the sites, about 12 for each 100 of all the crystal's sites"], "method": "The Kubo–Greenwood formula, summed by our own script on the levels and velocities of plane-wave PAW DFT in VASP 6.6.1, in r²SCAN, PBEsol and LDA, all on structures that PBEsol relaxed at 520 eV on 2×2×2 k-points. Each method has one self-consistent run on each cell, on 8 other inequivalent k-points, at 400 eV, with a Gaussian smearing of 0.1 eV and the PBE PAW datasets N and Ru. The runs have no spin, and no moments were tried. A periodic cell conducts perfectly by itself, so each one's conductivity, as a mean over directions, was summed with an added scattering rate η of 0.1 to 0.5 eV (a Lorentzian's half width), and fitted to 1/(ρ + aη) + cη. The result is the cells' mean ρ, and the extrapolation is our own. The atoms are at rest, so it leaves out phonons, as well as grain boundaries, surfaces, spin–orbit coupling and localisation beyond the cell.", "structures found by": "Three supercells of different shapes each had 192 Ru sites. In each, 23 N atoms were put at random, but at least 2.45 Å apart, on images of one place. That place is the lowest that the learned potential PET-MAD found for a lone one, by relaxing it from 4 holes and points between neighbours. Each cell was shaken and relaxed on PET-MAD, and PBEsol then relaxed its atoms and its cell. The disorder is frozen in, and wasn't annealed. We didn't calculate whether the crystal would hold so much, or would hold it in this form, so a real film may instead have other defects, clusters or a second phase.", "our tests": "We compared about 680 of our results with about 3 defects for each 100 sites, in PBEsol, with the dilute limit by another method and program, which they needn't match exactly. In hosts with ample carriers, about 530 defects with no spin gave a median of 0.99 times that limit, with four fifths between 0.78 and 1.22 times, and all between 0.3 and 2.5. Another 70 weak scatterers, whose limit is under 5 µΩ·cm, gave 0.8 to 2.3 times, and 34 that were run with spin 0.2 to 1.9. In semimetals and other hosts with few carriers, 46 gave 0.1 to 3.3 times. That leaves out the cases that we call unresolved and ten whose guests lay in another place, and no larger amount was compared. The functionals share these errors, so their spread is no bound on them.", "lab check": "This method narrowly passed its lab check on crystals. r²SCAN (or PBEsol, for three with moments) was off by a factor of 1.32 on average, where our limit for passing is 1.35, against the measured residual resistivities of 21 crystals with 2 to 26% of vacancies or solutes. It gave 0.6 to 1.3 times the measured value, but 3.5 times for one nitride whose perfect crystal is unstable. It put in the right order all ten pairs that differ only in amount, and whose measured values differ by over 20%. None had interstitials or exchanged atoms, and none was of NiAl, TiN, Ru, Mo, Rh or Ir.", "results": {"r²SCAN": {"the residual resistivity, in µΩ·cm": 53.1, "the same from each cell alone, µΩ·cm": [55.6, 50.4, 53.3], "the same from η of 0.2 to 0.6 eV, µΩ·cm": 53.9, "the same for the perfect crystal, which should give zero, µΩ·cm": 0.3, "states at the Fermi level, per eV and atom": 0.85, "the perfect crystal's states there": 0.83}, "PBEsol": {"the residual resistivity, in µΩ·cm": 52.6, "the same from each cell alone, µΩ·cm": [54.9, 49.8, 53.0], "the same from η of 0.2 to 0.6 eV, µΩ·cm": 53.4, "the same for the perfect crystal, which should give zero, µΩ·cm": 0.3, "states at the Fermi level, per eV and atom": 0.88, "the perfect crystal's states there": 0.85}, "LDA": {"the residual resistivity, in µΩ·cm": 52.3, "the same from each cell alone, µΩ·cm": [54.6, 49.6, 52.7], "the same from η of 0.2 to 0.6 eV, µΩ·cm": 53.1, "the same for the perfect crystal, which should give zero, µΩ·cm": 0.3, "states at the Fermi level, per eV and atom": 0.88, "the perfect crystal's states there": 0.86}}, "the methods' range, as % of their mean": 2, "the resistivity over the number of defects for each 100 of all the sites, µΩ·cm": {"r²SCAN": 4.4, "PBEsol": 4.4, "LDA": 4.4}, "each element's rough share of the states at the Fermi level within the atoms' spheres, in r²SCAN, %": {"Ru": 98, "N": 2}, "the relaxed cells, in PBEsol": {"density, g/cm³": 12.1, "the perfect crystal's density, g/cm³": 12.7, "swelling over the perfect crystal with as many sites, % by volume (unsure by 0.5 points or more)": 6.8, "a guest's mean number of host atoms within 1.25 times its distance from the second nearest": {"Ru": 6.0}, "the largest principal strain of any cell against the perfect crystal, at equal volumes, % (unsure by up to 2 points)": 1.4, "rms move of the atoms from their sites, Å": 0.14, "shortest and typical distance from an atom of the first element to the nearest of the second, Å": {"N–N": [2.56, 2.73], "N–Ru": [1.92, 1.97], "Ru–Ru": [2.48, 2.58]}}, "the first cell": {"vectors, Å": [[5.46, -9.465, -8.702], [10.977, -0.006, 8.744], [-5.46, -9.476, 8.714]], "atoms, Å": [["N", 6.84, -7.03, 4.4], ["N", 4.15, -7.07, 8.77], ["N", 12.35, -11.87, 4.39], ["N", 8.17, -9.46, 6.57], ["N", 5.53, -4.81, 4.4], ["N", 12.3, -7.07, 2.27], ["N", 8.16, -14.15, -0.02], ["N", 6.84, -7.2, 15.34], ["N", 4.16, -2.43, 4.54], ["N", 10.98, -9.43, -0.04], ["N", 5.48, -9.49, -6.53], ["N", 2.78, -9.4, 8.79], ["N", 5.47, -4.74, 8.69], ["N", 1.38, -7.13, 6.43], ["N", 8.19, -9.48, 0.0], ["N", 2.75, -14.22, 2.15], ["N", 2.72, -9.5, -0.11], ["N", 2.74, -4.78, 2.12], ["N", 5.56, -9.42, 15.34], ["N", 12.35, -7.07, 6.52], ["N", 6.85, -11.83, 2.34], ["N", 9.54, -11.92, 0.0], ["N", 6.86, -11.82, 10.93], ["Ru", 1.27, -15.05, 1.09], ["Ru", 2.77, -15.87, 3.32], ["Ru", -0.07, -12.6, 1.11], ["Ru", 1.29, -13.36, 3.31], ["Ru", 0.02, -12.64, 5.47], ["Ru", 1.4, -13.4, 7.61], ["Ru", -1.35, -10.24, 5.47], ["Ru", 0.02, -11.05, 7.6], ["Ru", -2.63, -7.94, 5.43], ["Ru", -1.3, -8.73, 7.68], ["Ru", 2.84, -17.38, 1.13], ["Ru", 4.11, -18.1, 3.27], ["Ru", 4.11, -14.99, 5.48], ["Ru", 5.46, -15.76, 7.62], ["Ru", 2.78, -12.55, 1.1], ["Ru", 4.15, -13.4, 3.38], ["Ru", 2.73, -12.65, 5.47], ["Ru", 4.1, -13.42, 7.61], ["Ru", 1.31, -10.37, 1.16], ["Ru", 2.74, -11.05, 3.31], ["Ru", 1.35, -10.33, 5.4], ["Ru", 2.72, -11.12, 7.58], ["Ru", 1.32, -10.31, 9.83], ["Ru", 2.79, -11.05, 11.98], ["Ru", -0.06, -7.86, 1.18], ["Ru", 1.34, -8.72, 3.23], ["Ru", -0.1, -7.99, 5.36], ["Ru", 1.35, -8.77, 7.59], ["Ru", 0.03, -7.84, 9.89], ["Ru", 1.38, -8.7, 12.03], ["Ru", -1.4, -5.5, 5.41], ["Ru", -0.1, -6.31, 7.6], ["Ru", 4.25, -15.04, 1.12], ["Ru", 5.52, -15.79, 3.39], ["Ru", 2.79, -12.72, -3.21], ["Ru", 4.1, -13.46, -1.08], ["Ru", 6.83, -14.98, 5.59], ["Ru", 8.23, -15.79, 7.67], ["Ru", 5.42, -12.58, 1.05], ["Ru", 6.78, -13.52, 3.48], ["Ru", 5.46, -12.62, 5.56], ["Ru", 6.86, -13.38, 7.66], ["Ru", 5.41, -12.67, 9.77], ["Ru", 6.89, -13.5, 12.05], ["Ru", 4.14, -10.23, -3.25], ["Ru", 5.49, -11.12, -1.19], ["Ru", 4.15, -10.33, 1.09], ["Ru", 5.33, -11.04, 3.38], ["Ru", 4.09, -10.28, 5.47], ["Ru", 5.45, -11.08, 7.65], ["Ru", 4.19, -10.32, 9.86], ["Ru", 5.42, -10.98, 12.07], ["Ru", 2.84, -7.98, -3.25], ["Ru", 4.25, -8.65, -1.12], ["Ru", 2.73, -7.83, 1.03], ["Ru", 4.06, -8.73, 3.15], ["Ru", 2.8, -8.04, 5.34], ["Ru", 4.31, -8.71, 7.56], ["Ru", 2.67, -7.77, 10.01], ["Ru", 4.11, -8.72, 12.02], ["Ru", 8.19, -17.33, 5.43], ["Ru", 9.47, -18.07, 7.66], ["Ru", 1.25, -5.61, 1.04], ["Ru", 2.65, -6.49, 3.22], ["Ru", 1.29, -5.44, 5.33], ["Ru", 2.79, -6.3, 7.5], ["Ru", 6.8, -15.03, 1.22], ["Ru", 8.16, -15.71, 3.46], ["Ru", -0.04, -3.19, 1.03], ["Ru", 1.22, -3.93, 3.18], ["Ru", 5.39, -12.66, -3.33], ["Ru", 6.77, -13.39, -1.18], ["Ru", 9.66, -14.98, 9.87], ["Ru", -0.02, -15.74, 3.3], ["Ru", 8.23, -12.67, 5.57], ["Ru", 9.59, -13.44, 7.72], ["Ru", 8.31, -12.72, 9.86], ["Ru", -1.31, -13.45, 3.33], ["Ru", 6.79, -10.3, 1.08], ["Ru", 8.3, -10.99, 3.47], ["Ru", 6.72, -10.34, 5.52], ["Ru", 8.24, -11.14, 7.73], ["Ru", 6.83, -10.14, 9.86], ["Ru", 8.32, -11.03, 12.04], ["Ru", 6.98, -10.33, 14.21], ["Ru", -2.65, -11.08, 7.61], ["Ru", 5.47, -7.88, -3.33], ["Ru", 6.82, -8.63, -1.2], ["Ru", 5.5, -7.87, 1.04], ["Ru", 6.81, -8.71, 3.24], ["Ru", 5.35, -8.0, 5.35], ["Ru", 6.82, -8.62, 7.69], ["Ru", 5.57, -7.91, 9.96], ["Ru", 6.87, -8.66, 12.08], ["Ru", 5.32, -7.8, 14.1], ["Ru", -3.86, -8.79, 7.77], ["Ru", 4.19, -5.49, -3.26], ["Ru", 5.5, -6.35, -1.16], ["Ru", 4.19, -5.59, 0.95], ["Ru", 5.36, -6.43, 3.12], ["Ru", 4.0, -5.66, 5.29], ["Ru", 5.57, -6.41, 7.5], ["Ru", 4.1, -5.54, 10.16], ["Ru", 5.53, -6.28, 12.09], ["Ru", 9.57, -14.95, 5.54], ["Ru", 10.88, -15.73, 7.7], ["Ru", -2.7, -12.63, 5.48], ["Ru", 4.14, -3.96, -1.11], ["Ru", 2.78, -3.05, 1.02], ["Ru", 4.16, -3.94, 3.16], ["Ru", 2.54, -3.23, 5.32], ["Ru", 4.13, -3.84, 7.23], ["Ru", 8.31, -12.7, 1.37], ["Ru", 9.59, -13.43, 3.5], ["Ru", 1.48, -0.89, 1.08], ["Ru", 2.74, -1.53, 3.27], ["Ru", 6.78, -10.23, -3.33], ["Ru", 8.14, -11.15, -1.25], ["Ru", -0.01, -17.26, 1.1], ["Ru", 6.96, -8.61, -5.45], ["Ru", 10.89, -12.67, 5.61], ["Ru", 1.36, -13.38, -1.01], ["Ru", 9.7, -10.29, 1.34], ["Ru", 10.87, -10.96, 3.43], ["Ru", 9.69, -10.26, 5.58], ["Ru", 10.96, -11.1, 7.73], ["Ru", 9.67, -10.27, 9.88], ["Ru", -0.04, -11.09, 3.31], ["Ru", 8.21, -7.88, -3.3], ["Ru", 9.57, -8.5, -1.2], ["Ru", 8.21, -7.78, 1.12], ["Ru", 9.53, -8.71, 3.35], ["Ru", 8.31, -7.77, 5.51], ["Ru", 9.62, -8.66, 7.81], ["Ru", 8.19, -7.92, 9.91], ["Ru", -1.39, -8.73, 3.24], ["Ru", 1.39, -14.98, 5.46], ["Ru", 8.22, -6.27, -1.12], ["Ru", 6.84, -5.53, 1.01], ["Ru", 8.32, -6.24, 3.22], ["Ru", 7.11, -5.36, 5.55], ["Ru", 8.29, -6.3, 7.73], ["Ru", 6.9, -5.55, 9.88], ["Ru", 8.22, -6.34, 12.05], ["Ru", 12.32, -14.96, 5.53], ["Ru", 2.81, -15.79, -1.03], ["Ru", 5.54, -3.11, 1.02], ["Ru", 6.98, -3.88, 3.16], ["Ru", 5.84, -3.08, 5.45], ["Ru", 6.94, -3.92, 7.66], ["Ru", 10.99, -12.64, 1.34], ["Ru", 12.38, -13.57, 3.34], ["Ru", -1.32, -10.28, 9.81], ["Ru", 5.57, -1.52, 3.26], ["Ru", 9.6, -10.11, -3.3], ["Ru", 11.02, -11.14, -1.16], ["Ru", 12.34, -10.2, 5.55], ["Ru", 2.75, -11.21, -1.12], ["Ru", 10.88, -7.86, 1.17], ["Ru", 12.38, -8.75, 3.34], ["Ru", 10.91, -7.95, 5.43], ["Ru", 1.2, -8.67, -1.02], ["Ru", 9.55, -5.49, 1.03], ["Ru", 10.87, -6.19, 3.36], ["Ru", 9.63, -5.44, 5.52], ["Ru", 10.87, -6.32, 7.7], ["Ru", 9.59, -5.53, 9.85], ["Ru", -0.09, -6.34, 3.24], ["Ru", 2.79, -12.66, 9.77], ["Ru", 9.58, -3.97, 3.27], ["Ru", 8.38, -3.09, 5.42], ["Ru", 9.64, -3.94, 7.67], ["Ru", 8.29, -3.12, 9.83], ["Ru", -1.34, -3.99, 3.23], ["Ru", 6.95, -0.74, 5.43], ["Ru", 8.25, -1.61, 7.63], ["Ru", 12.42, -10.35, 1.11], ["Ru", 13.76, -11.02, 3.3], ["Ru", 5.49, -17.36, 5.44], ["Ru", 12.4, -8.58, -1.13], ["Ru", 13.78, -7.9, 1.13], ["Ru", 4.03, -8.66, -5.4], ["Ru", 6.83, -14.94, 9.77], ["Ru", 13.82, -6.24, 3.38], ["Ru", 12.37, -5.37, 5.5], ["Ru", 2.87, -6.23, -1.17], ["Ru", 11.03, -3.19, 5.48], ["Ru", 1.38, -3.89, -1.08], ["Ru", 4.09, -10.23, 14.18], ["Ru", 11.01, -1.67, 7.65], ["Ru", 14.99, -10.29, 1.05], ["Ru", 5.42, -11.19, -5.43]]}, "run_times": ["relaxations with the learned potential PET-MAD, and not DFT, 5 runs (57 to 215 atoms): 25 to 59 s each on 4 vCPUs (AMD EPYC).", "PBEsol relaxation, in VASP, 4 runs (192 to 215 atoms): 1,286 to 11,150 s each on 32 vCPUs (AMD EPYC, Intel Xeon).", "r²SCAN single point with optical matrix elements, in VASP, 6 runs (192 to 215 atoms): 2,486 to 6,020 s each on 32 vCPUs (AMD EPYC, Intel Xeon).", "PBEsol single point with optical matrix elements, in VASP, 6 runs (192 to 215 atoms): 2,045 to 3,662 s each on 32 vCPUs (AMD EPYC, Intel Xeon).", "LDA single point with optical matrix elements, in VASP, 6 runs (192 to 215 atoms): 1,933 to 4,777 s each on 32 vCPUs (AMD EPYC, Intel Xeon)."]}